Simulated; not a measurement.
{"material": "amorphous SiO₂/largely crystalline HfO₂ with an oxide layer of 50% Gd and 50% Ge", "family": "dipole layers between amorphous silica and largely crystalline hafnia", "design": {"dopant": "Ge", "codopant": "Gd", "share": 50}, "added_cations_1e14_per_cm2": {"Gd": 3.63, "Ge": 3.63}, "method": "Learned potentials made this structure. NEP89 quenched the two films, and PET-MAD relaxed them, and then, with every mass set to 25 u, melted the middle of the stack at 5000 K, held it at 3200 K for 4.5 ps, cooled it to 1400 K in 9 ps and then to 100 K, and relaxed it. r²SCAN in VASP at 420 eV (PAW, Γ point, dipole correction) then relaxed it for up to 12 steps, towards 0.12 eV/Å. Atoms tagged 0 stayed where the potentials put them, and those tagged 2 moved as one body. A threshold shift is the vacuum step of a blank, which is the same stack with a layer of HfO₂, less this stack's. The learned potential is poor for open 4f shells, so it melted Y in place of Gd, and only the DFT relaxation tells the two apart. There Gd is trivalent, with its 4f electrons held in the core, so their levels are left out of the gap. Our DFT code has no PAW file of Eu, Gd or Yb with 4f in the core, so VASP calculated these cells. The undoped ones are our DFT code's.", "check_against_measurements": "This method missed its check: for six elements, differences between mean shifts were 0.32 V off, where 0.25 was allowed and predicting no change gives 0.44. That supports a large change's direction, and not its size. The other quantities are unchecked. Measured with Gd alone, in other stacks: about −0.35 V from a cap of unknown dose, though +0.11 V without the gate's silicon overlayer (Caraveo-Frescas et al., Applied Physics Letters, 2012). No measured shift was compared for Ge.", "limits": "There is no silicon channel, gate metal or fixed charge, and the layer was put at the interface by hand. The potentials have no explicit long-range electrostatics. PET-MAD's energies favour large dipoles more than r²SCAN's do, so it probably exaggerates differences between layers. The slab's free faces can set its gap. The melt's height is fixed by an assumed volume for each oxide, which the added thickness mostly repeats.", "note": "This is one small glass. Its step scatters from glass to glass by 0.6 to 1.2 V, depending on the layer, so only the mean of many is a prediction. A state's shares are of its weight inside VASP's PAW spheres, and another division would give other shares.", "zero_of_the_shifts": "The blank only adds HfO₂ to HfO₂, which should shift nothing, yet its vacuum step lies 0.26 ± 0.05 V from that of the stack with no layer, for an unknown cause. So the zero of these shifts is unsure by about that much, and those from the blank were mostly more negative than the measured ones.", "threshold_shift_of_all_cells_V": {"mean": -0.28, "standard_error": 0.069, "cells": 125, "mean_from_the_stack_with_no_layer": -0.024}, "r2SCAN": {"vacuum_step_hafnia_less_silica_eV": -0.797, "slab_gap_eV": 3.713, "highest_filled_state_shares": {"O": 0.92, "Si": 0.0, "Hf": 0.06, "Ge": 0.0, "Gd": 0.03}, "lowest_empty_state_shares": {"O": 0.41, "Si": 0.02, "Hf": 0.17, "Ge": 0.32, "Gd": 0.09}, "threshold_shift_V": -0.829, "largest_force_left_eV_per_angstrom": 0.18, "dopants": {"Gd": {"effective_coordination_number": 5.42, "oxygen_bond_angstrom": 2.259, "share_of_its_oxygens_on_Si": 0.58, "share_of_its_oxygens_on_Hf": 0.42}, "Ge": {"effective_coordination_number": 4.32, "oxygen_bond_angstrom": 1.8, "share_of_its_oxygens_on_Si": 0.31, "share_of_its_oxygens_on_Hf": 0.5}}, "Si_O_Si_bridges": 41, "oxygens_on_one_Si": 14, "O_O_bonds": 0}, "structure_from_the_learned_potentials": {"cell_angstrom": [10.5, 10.5, 29.0], "elements": "O Si O O O O O O O O O O O Si Si Si O O Si Si O O O O Si Si O Si Si O Si O Si O O O O Si O Si Si O O O Si O O O O O Si O O O O O O O Si O Si O Si O O Si Si Si Si O O O O Hf O O O Hf O O O Hf O O Hf O O Hf Hf O O Hf O O O O Hf O O O O Hf Hf O Hf O Hf Hf O Hf O O O Hf O O Hf O O Hf O O O Hf Hf O Hf O O O O Hf Hf O O Hf O O O O O Hf O O Ge O O O O Gd O O O O Gd O O Gd O O Ge Ge Gd Ge O O", "tags": "1001100011101111001100100000111001101100011111010110100111100001110011001211212221112211222111111221212222212112122211212211211122122112211122211111111111111111111111", "positions_angstrom": [[9.637, 5.954, 13.786], [8.002, 7.991, 6.007], [7.133, 3.147, 7.378], [7.777, 6.682, 9.395], [1.531, 3.802, 12.17], [8.863, 3.274, 5.47], [6.727, 7.056, 5.62], [1.797, 2.548, 8.457], [1.705, 6.059, 13.54], [8.013, 6.431, 11.924], [2.668, 5.88, 10.977], [3.029, 1.208, 6.543], [0.77, 6.926, 15.723], [6.776, 0.523, 10.948], [0.095, 3.122, 11.833], [4.26, 5.053, 14.612], [7.755, 9.486, 5.345], [6.931, 1.698, 5.121], [7.164, 4.746, 14.388], [8.485, 7.0, 13.364], [6.109, 5.636, 7.753], [7.339, 0.576, 7.482], [0.195, 2.199, 10.508], [2.779, 5.827, 8.359], [5.842, 5.8, 6.166], [6.678, 1.872, 8.248], [9.803, 2.257, 7.926], [6.895, 0.259, 5.923], [4.414, 9.413, 9.682], [5.693, 4.371, 14.827], [2.434, 5.122, 12.374], [10.271, 7.116, 8.138], [10.006, 3.238, 6.607], [2.557, 8.943, 13.132], [7.486, 4.134, 12.937], [5.298, 10.439, 5.925], [7.237, 4.463, 10.243], [8.08, 4.828, 11.572], [10.113, 4.796, 7.053], [2.876, 5.554, 6.759], [8.895, 7.682, 8.797], [6.932, 1.75, 9.844], [9.596, 4.326, 11.419], [3.404, 10.112, 10.785], [0.479, 5.774, 14.631], [1.57, 8.321, 10.5], [8.03, 8.326, 7.592], [8.235, 0.138, 11.45], [1.516, 6.285, 6.174], [5.901, 9.852, 10.172], [2.248, 9.348, 11.64], [4.183, 9.732, 8.091], [8.134, 4.203, 15.552], [0.881, 2.665, 5.958], [4.234, 6.1, 6.035], [9.31, 8.697, 9.972], [7.257, 6.448, 14.425], [4.083, 7.84, 9.74], [3.608, 6.294, 9.715], [3.01, 3.944, 6.566], [10.464, 6.344, 6.714], [6.355, 4.455, 5.351], [4.367, 0.51, 7.128], [10.074, 2.24, 13.089], [0.574, 0.183, 8.846], [6.542, 5.62, 9.311], [2.219, 2.569, 6.877], [7.271, 3.165, 5.765], [0.449, 1.814, 8.982], [5.058, 5.605, 9.981], [9.401, 7.14, 5.708], [5.075, 1.674, 8.031], [6.188, 3.498, 17.56], [9.203, 10.141, 23.451], [3.842, 7.111, 20.255], [0.063, 7.431, 19.795], [5.703, 8.678, 22.058], [2.49, 5.332, 19.859], [2.203, 0.9, 21.871], [2.204, 3.426, 22.059], [7.454, 0.934, 23.827], [7.683, 4.752, 17.533], [7.041, 9.438, 16.677], [1.868, 6.055, 18.092], [7.452, 7.559, 22.347], [3.952, 6.185, 23.819], [1.029, 1.997, 16.136], [4.699, 0.289, 16.876], [2.204, 10.143, 23.452], [3.954, 8.993, 23.879], [9.201, 0.895, 21.868], [5.665, 6.537, 19.637], [7.442, 2.287, 20.226], [0.582, 4.819, 20.285], [9.149, 3.656, 18.445], [7.592, 7.323, 20.221], [5.209, 10.407, 20.044], [3.954, 0.935, 23.822], [2.204, 8.676, 22.06], [1.6, 9.117, 16.778], [5.704, 6.152, 21.866], [2.206, 1.397, 19.602], [3.953, 2.31, 22.352], [9.203, 3.421, 22.063], [5.703, 4.894, 23.448], [7.45, 3.745, 23.877], [3.952, 7.561, 22.349], [9.17, 1.604, 19.241], [7.452, 8.993, 23.874], [5.962, 7.841, 15.712], [5.65, 1.026, 18.459], [0.454, 3.742, 23.877], [2.37, 3.364, 18.985], [5.704, 10.144, 23.451], [9.205, 8.672, 22.059], [0.45, 6.183, 23.827], [7.819, 8.606, 18.66], [4.532, 4.806, 19.537], [9.207, 6.144, 21.866], [0.422, 7.544, 17.799], [2.198, 6.149, 21.869], [3.954, 3.744, 23.877], [0.558, 0.578, 18.453], [9.402, 5.579, 19.881], [0.453, 7.556, 22.353], [4.435, 6.676, 14.895], [5.771, 3.154, 19.42], [6.098, 9.037, 14.1], [0.454, 8.992, 23.879], [7.453, 6.186, 23.819], [5.798, 8.717, 19.084], [2.203, 4.893, 23.45], [7.452, 2.308, 22.353], [9.224, 6.306, 17.924], [2.916, 0.957, 17.377], [0.454, 2.307, 22.351], [5.703, 3.427, 22.057], [6.48, 6.654, 17.463], [3.261, 4.483, 15.668], [8.714, 1.317, 17.149], [5.706, 0.901, 21.87], [9.203, 4.892, 23.451], [0.451, 0.932, 23.823], [10.217, 0.038, 15.382], [1.172, 0.357, 16.815], [8.192, 10.286, 19.443], [5.963, 0.92, 12.35], [5.173, 1.02, 15.129], [9.382, 8.91, 17.292], [1.828, 3.879, 16.98], [3.86, 4.797, 13.054], [0.384, 4.349, 15.327], [3.369, 10.159, 19.723], [4.172, 2.066, 20.285], [9.617, 2.503, 15.278], [8.908, 8.484, 13.563], [0.376, 2.037, 20.311], [2.626, 8.028, 15.059], [0.813, 10.274, 11.653], [7.912, 0.632, 14.6], [0.324, 9.49, 10.066], [8.638, 10.273, 16.276], [9.556, 10.46, 13.054], [6.24, 0.272, 13.962], [7.15, 4.932, 19.569], [4.359, 8.887, 16.311]]}, "structure_after_r2SCAN": {"cell_angstrom": [10.5, 10.5, 29.0], "elements": "O Si O O O O O O O O O O O Si Si Si O O Si Si O O O O Si Si O Si Si O Si O Si O O O O Si O Si Si O O O Si O O O O O Si O O O O O O O Si O Si O Si O O Si Si Si Si O O O O Hf O O O Hf O O O Hf O O Hf O O Hf Hf O O Hf O O O O Hf O O O O Hf Hf O Hf O Hf Hf O Hf O O O Hf O O Hf O O Hf O O O Hf Hf O Hf O O O O Hf Hf O O Hf O O O O O Hf O O Ge O O O O Gd O O O O Gd O O Gd O O Ge Ge Gd Ge O O", "tags": "1001100011101111001100100000111001101100011111010110100111100001110011001211212221112211222111111221212222212112122211212211211122122112211122211111111111111111111111", "positions_angstrom": [[9.574, 6.05, 13.722], [8.002, 7.991, 6.007], [7.133, 3.147, 7.378], [7.777, 6.682, 9.38], [1.534, 3.744, 12.059], [8.863, 3.274, 5.47], [6.727, 7.056, 5.62], [1.797, 2.548, 8.457], [1.649, 6.046, 13.403], [7.936, 6.382, 11.864], [2.722, 5.858, 10.965], [3.029, 1.208, 6.543], [0.794, 6.714, 15.709], [6.793, 0.499, 10.908], [0.085, 3.065, 11.802], [4.176, 4.918, 14.651], [7.755, 9.486, 5.345], [6.931, 1.698, 5.121], [7.065, 4.679, 14.328], [8.349, 6.994, 13.307], [6.109, 5.636, 7.753], [7.339, 0.576, 7.482], [0.158, 2.139, 10.476], [2.779, 5.827, 8.359], [5.842, 5.8, 6.166], [6.678, 1.872, 8.248], [9.803, 2.257, 7.926], [6.895, 0.259, 5.923], [4.475, 9.37, 9.655], [5.626, 4.241, 14.805], [2.429, 5.056, 12.324], [10.271, 7.116, 8.138], [10.006, 3.238, 6.607], [2.544, 8.881, 13.068], [7.404, 4.082, 12.87], [5.298, 10.439, 5.925], [7.292, 4.42, 10.161], [8.059, 4.777, 11.539], [10.113, 4.796, 7.053], [2.876, 5.554, 6.759], [8.895, 7.682, 8.797], [6.918, 1.753, 9.837], [9.58, 4.284, 11.439], [3.482, 10.058, 10.769], [0.429, 5.722, 14.475], [1.651, 8.279, 10.39], [8.03, 8.326, 7.592], [8.261, 0.128, 11.377], [1.516, 6.285, 6.174], [5.967, 9.816, 10.098], [2.294, 9.3, 11.574], [4.183, 9.732, 8.091], [8.108, 4.212, 15.456], [0.881, 2.665, 5.958], [4.234, 6.1, 6.035], [9.354, 8.685, 9.963], [7.134, 6.378, 14.334], [4.174, 7.791, 9.694], [3.646, 6.262, 9.703], [3.01, 3.944, 6.566], [10.464, 6.344, 6.714], [6.355, 4.455, 5.351], [4.367, 0.51, 7.128], [10.074, 2.156, 13.031], [0.602, 0.163, 8.764], [6.56, 5.599, 9.3], [2.219, 2.569, 6.877], [7.271, 3.165, 5.765], [0.454, 1.787, 8.959], [5.084, 5.541, 9.98], [9.401, 7.14, 5.708], [5.075, 1.674, 8.031], [6.223, 3.537, 17.445], [9.218, 10.235, 23.293], [3.876, 7.146, 20.125], [-0.018, 7.513, 19.674], [5.717, 8.771, 21.899], [2.555, 5.368, 19.771], [2.217, 0.994, 21.713], [2.218, 3.519, 21.901], [7.468, 1.028, 23.668], [7.73, 4.749, 17.436], [6.956, 9.425, 16.571], [1.928, 6.195, 18.082], [7.466, 7.653, 22.189], [3.966, 6.279, 23.66], [0.918, 2.05, 16.272], [4.69, 0.19, 16.814], [2.218, 10.236, 23.294], [3.969, 9.087, 23.72], [9.216, 0.988, 21.71], [5.682, 6.563, 19.504], [7.458, 2.344, 20.084], [0.614, 4.894, 20.096], [9.2, 3.584, 18.245], [7.58, 7.373, 20.08], [5.263, 10.46, 19.934], [3.968, 1.029, 23.664], [2.218, 8.769, 21.902], [1.501, 9.064, 16.666], [5.718, 6.245, 21.708], [2.218, 1.444, 19.461], [3.967, 2.404, 22.193], [9.217, 3.514, 21.904], [5.718, 4.988, 23.289], [7.464, 3.838, 23.719], [3.966, 7.655, 22.191], [9.182, 1.591, 19.141], [7.466, 9.087, 23.716], [5.911, 7.768, 15.649], [5.618, 1.072, 18.329], [0.469, 3.836, 23.719], [2.395, 3.385, 18.823], [5.718, 10.237, 23.293], [9.219, 8.766, 21.901], [0.465, 6.277, 23.669], [7.767, 8.672, 18.553], [4.575, 4.847, 19.404], [9.221, 6.238, 21.708], [0.409, 7.565, 17.716], [2.212, 6.243, 21.71], [3.968, 3.838, 23.719], [0.527, 0.469, 18.436], [9.41, 5.623, 19.772], [0.467, 7.649, 22.194], [4.4, 6.543, 14.916], [5.777, 3.179, 19.28], [6.002, 8.94, 14.012], [0.468, 9.085, 23.72], [7.467, 6.28, 23.66], [5.762, 8.764, 18.931], [2.217, 4.987, 23.292], [7.466, 2.401, 22.194], [9.34, 6.198, 17.783], [2.882, 0.803, 17.259], [0.468, 2.401, 22.193], [5.717, 3.521, 21.898], [6.527, 6.658, 17.364], [3.135, 4.379, 15.688], [8.66, 1.221, 17.095], [5.72, 0.995, 21.712], [9.218, 4.986, 23.293], [0.465, 1.026, 23.664], [10.218, 0.036, 15.311], [1.122, 0.343, 16.769], [8.095, 10.322, 19.391], [5.955, 0.849, 12.293], [5.115, 0.909, 15.059], [9.289, 8.835, 17.153], [1.496, 4.12, 16.982], [3.799, 4.684, 13.078], [0.345, 4.224, 14.978], [3.427, 10.228, 19.655], [4.173, 2.147, 20.154], [9.546, 2.436, 15.226], [8.71, 8.489, 13.548], [0.399, 2.115, 20.159], [2.604, 7.944, 15.012], [0.873, 10.228, 11.543], [7.875, 0.552, 14.516], [0.396, 9.44, 9.966], [8.588, 10.222, 16.146], [9.606, 10.384, 12.978], [6.196, 0.173, 13.899], [7.211, 4.964, 19.444], [4.32, 8.794, 16.251]]}, "run_times": ["melt and quench of 2 cells with the learned potential PET-MAD, 64 runs (166 atoms): 2,104 to 4,694 s each on 4 vCPUs (AMD EPYC, Intel Xeon).", "r²SCAN relaxation in VASP, 128 runs (166 atoms): 551 to 18,823 s each on 16 vCPUs (AMD EPYC, Intel Xeon).", "HSE06 single point in VASP, 4 runs (166 atoms): 1,430 to 2,333 s each on 16 vCPUs (AMD EPYC, Intel Xeon)."]}